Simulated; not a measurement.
{"fragment": "SiH2F", "formula": "SiH2F", "face": "tetragonal MoSi₂(110)", "about": "Part of a network of reactions for the thermal atomic layer deposition of MoSi2 on itself. The slab was cut from the crystal at rev-vdW-DF2's lattice (a = 3.215, c = 7.867 Å), and is 6.8 Å thick, with its lowest 50% of atoms held and Mo and Si outermost. In rev-vdW-DF2 its surface energy is 8% above that of the lowest face that was tried, (112), at chemical potentials midway between those of the film's equilibria with its two neighbouring solids. In rev-vdW-DF2's tests of this slab with Cl, CO and an adatom, a finer k-mesh than the energies' moved an energy of adsorption by up to 0.005 eV (0.2%), a wider cell (where the site was the same) by 0.007 eV (0.3%), and more held layers by 0.04 eV (2.1%), where the percentages are of those energies' mean size. The film is taken to be this form of the crystal, though it may grow in another, or be amorphous.", "method": "Plane-wave PAW DFT. rev-vdW-DF2 made the structures and vibrations, from starts that learned potentials proposed, and r²SCAN+rVV10, optB88-vdW and RPBE are single points on those structures. optB88-vdW is close kin to rev-vdW-DF2, so their agreement shows little, and RPBE has no dispersion, so it binds large fragments too weakly. A star marks what is adsorbed. Each fragment is alone in its cell on a clean face, where a film that grows is crowded and rough. Energies are electronic, with no zero-point energy unless they say so. The slab is Mo28Si56, with its lowest 42 atoms held, in a cell of 1.25 nm² by 22.5 Å, with a dipole correction. Its k-mesh is 2×2 shifted for structures and 3×3 for energies, which are extrapolated from a Gaussian smearing of 0.2 eV. Each energy had a search for lower electronic states. rev-vdW-DF2's also tested for a magnet, and the other methods have spin only where it found one. Free molecules and solids were relaxed in rev-vdW-DF2 too, in cells and meshes of their own, and each method has one cutoff for them and the slab. Atoms count as bonded within 1.22 times the sum of their covalent radii plus 0.1 Å, and hollows of different stacking aren't told apart. Wavenumbers are with the slab held still, so by the reduced mass the stretch of a bond to one of its atoms is too low, by up to about half where that atom is much the lighter.", "search": "The learned potential PET-MAD relaxed 40 starts, which were made by docking it at random sites. It then tried 16 changes to the lowest. Another learned potential relaxed 96 more starts. DFT relaxed 5 of the proposed structures.", "known_errors": ["Against 9 binding energies of H, O and small molecules on Ru, Rh and Ir, derived from measurements, the mean absolute error was 0.33 eV (29% of the mean size) in rev-vdW-DF2, 0.49 (43%) in r²SCAN+rVV10, 0.33 (29%) in optB88-vdW and 0.29 (25%) in RPBE. In rev-vdW-DF2, all of them were too strong. RPBE's error is mostly that of NH₃ and two alkanes, which it binds too weakly or not at all. In rev-vdW-DF2, 7 differences between them of over 0.2 eV (0.61 on average) were 25% off, and 100% had the right sign. So rev-vdW-DF2 missed our pass mark (0.2 eV and 25%, with differences under 50% off and 85% right in sign). Trends between faces are barely tested. No measured case had a halogen, a precursor or a large ligand, or was on Mo or a compound.", "A random 75 early fragments were searched again, about three times as hard and from another seed. In rev-vdW-DF2 that found a state over 0.1 eV lower (3% of a mean formation energy) in 6 of them, by at most 0.8 eV. The larger ones among them had had about 50 to 65 starts on PET-MAD, where later ones have 112."], "first_starts_that_became_something_else_on_PET-MAD": {"SiF* + 2 H*": 1, "SiHF* + H*": 1}, "formation_energy_eV": {"reaction": "HF(g) + SiH4(g) → SiH2F* + 1.5 H2(g)", "rev-vdW-DF2": -2.25, "r²SCAN+rVV10": -2.34, "optB88-vdW": -2.22, "RPBE": -1.6, "range": "0.74 eV, 35% of their mean size (0.12 eV without RPBE)", "signs": "agree"}, "in_rev-vdW-DF2": {"bonded": "Si to 1 Mo and 2 Si; H to 1 Mo", "bonds_to_the_slab_Å": {"Si2–Si(s)": [2.33, 2.89], "Si2–Mo(s)": [2.57], "H3–Mo(s)": [1.84]}, "own_bonds_Å": {"F1–Si2": 1.63, "Si2–H3": 1.7, "Si2–H4": 1.49}, "bader_charge_e": -0.28, "bader_charges_e": {"F1": -0.87, "Si2": 1.76, "H3": -0.53, "H4": -0.64}, "work_function_eV": {"clean": 4.45, "with_it": 4.74}, "d_band_centre_of_the_bonded_atoms_when_clean_eV": -0.11, "largest_move_of_a_slab_atom_Å": 0.23, "wavenumbers_cm-1": "63 107 160 208 320 488 627 777 784 1122 1501 2147", "poses_and_their_eV_above_it_on_the_structures_mesh": [["Si to 1 Mo and 2 Si; H to 1 Mo", 0.0], ["Si to 1 Mo and 1 Si; H to 1 Mo", 0.01], ["Si to 1 Mo and 1 Si; H to 1 Mo", 0.09], ["Si to 1 Mo", 0.31]], "structure_Å": "F1 0.00 0.00 3.04; Si2 1.06 -0.75 2.05; H3 2.06 0.59 1.77; H4 1.88 -1.60 2.95; Si(s) 2.66 -2.02 0.02; Si(s) 0.00 -1.63 0.16; Mo(s) 1.83 0.52 -0.05"}, "run_times": ["a search for a fragment's poses with the learned potential PET-MAD (88 atoms): 266 s on 16 vCPUs (AMD EPYC).", "relaxations with a learned potential, and not DFT (88 atoms): 13 s on one shared H100.", "rev-vdW-DF2 relaxation of a slab, 6 runs (84 to 88 atoms): 23 to 441 s each on 16 vCPUs (AMD EPYC, Intel Xeon).", "rev-vdW-DF2 single point on a slab, with a search for lower electronic states, 4 runs (84 to 88 atoms): 35 to 324 s each on 16 vCPUs (AMD EPYC, Intel Xeon).", "r²SCAN+rVV10 single point on a slab, with a search for lower electronic states, 2 runs (84 to 88 atoms): 150 to 251 s each on 16 vCPUs (AMD EPYC, Intel Xeon).", "optB88-vdW single point on a slab, with a search for lower electronic states, 2 runs (84 to 88 atoms): 63 to 115 s each on 16 vCPUs (Intel Xeon).", "RPBE single point on a slab, with a search for lower electronic states, 2 runs (84 to 88 atoms): 60 to 101 s each on 16 vCPUs (Intel Xeon).", "rev-vdW-DF2 force constants of an adsorbate by finite differences in the DFT code (88 atoms): 800 s on 16 vCPUs (Intel Xeon)."]}